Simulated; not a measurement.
{"formula": "Ca2Cu3AlSi4", "space_group": "P-4m2", "property": "relaxed structure and formation energy", "method": {"name": "r²SCAN", "program": "dft", "known_error": "On alloys and other crystals with few anions or none in our tests, it missed measured formation enthalpies by 0.05 eV per atom and volumes by 1.5% on average. Its competing phases and elements may have used any of our builds. Put on one zero, their energies agreed within 0.13 meV per atom in nine of ten, but about one magnetic run in fifty ended in another state."}, "notes": ["A learned potential took the relaxation's first steps, and DFT finished it. No distortion of lower symmetry was looked for, except any that an order of spins or orbitals brings, so the crystal may be unstable against one.", "The hull is built from a list of measured and predicted phases of these elements, in the same method. Most of those were relaxed by a learned potential and then loosely by DFT, which in a few left the potential's cell as it was.", "In our tests the cohesive energies of 22 transition metals missed by 0.4 eV per atom on average, and a compound carries its elements' errors in proportion.", "The states at the Fermi level are averaged over about 0.1 eV.", "A label such as Cu1 counts that element's sites, in the structure's order.", "The formation energy is relative to fcc Ca, fcc Cu, fcc Al and diamond Si.", "Our list of phases has no other structure of this formula, so none was compared."], "values": {"formation_energy_eV_per_atom": -0.408, "energy_above_hull_meV_per_atom": 10, "cohesive_energy_eV_per_atom": 4.22, "band_gap_eV": 0.0, "states_at_fermi_level_per_eV_per_atom": 0.22, "unenhanced_sommerfeld_coefficient_mJ_per_K2_per_mol_of_atoms": 0.53, "density_g_per_cm3": 4.14, "volume_Å3_per_atom": 16.47, "magnetic_order": "none", "dimensions_of_bonding": 3, "is_polar": false, "nearest_neighbours_Å": {"Cu–Si": 2.37, "Al–Si": 2.49, "Ca–Cu": 3.03}, "neighbours": {"Ca": "6 Cu (4 at 3.03 and 2 at 3.35 Å), 8 Si (4 at 3.04 and 4 at 3.24 Å) and 2 Al at 3.35 Å", "Cu1": "4 Si at 2.49 Å, 4 Al at 2.79 Å and 4 Ca at 3.35 Å", "Cu2": "5 Si (1 at 2.37 and 4 at 2.42 Å) and 4 Ca at 3.03 Å", "Al": "4 Si at 2.49 Å, 4 Cu at 2.79 Å and 4 Ca at 3.35 Å", "Si1 and Si2": "4 Cu at 2.42 Å, 4 Si at 2.79 Å and 4 Ca at 3.24 Å [distorted cuboctahedron]", "Si3": "3 Cu (1 at 2.37 and 2 at 2.49 Å), 2 Al at 2.49 Å and 4 Ca at 3.04 Å"}, "shortest_distances_of_other_pairs_Å": {"Cu–Cu": 3.94, "Ca–Ca": 3.95, "Al–Al": 3.95}, "lowest_mixture_of_other_formulas": [{"formula": "Ca2CuSi3", "space_group": "Fmmm", "share_of_atoms": 0.4, "formation_energy_eV_per_atom": -0.568, "structure_is_by_analogy": true}, {"formula": "CaCu2Si2", "space_group": "I4/mmm", "share_of_atoms": 0.333, "formation_energy_eV_per_atom": -0.432, "structure_is_from": "the Materials Project"}, {"formula": "CuAl", "space_group": "C2/m", "share_of_atoms": 0.2, "formation_energy_eV_per_atom": -0.238, "structure_is_from": "the Materials Project"}, {"formula": "Si", "share_of_atoms": 0.067}], "energy_above_that_mixture_meV_per_atom": 10}, "structure": {"cell": {"a": 3.949, "c": 10.561}, "sites": [["Ca", "2g", 0, 0.5, 0.2564], ["Cu", "1a", 0, 0, 0], ["Cu", "2g", 0, 0.5, 0.6318], ["Al", "1b", 0.5, 0.5, 0], ["Si", "1c", 0.5, 0.5, 0.5], ["Si", "1d", 0, 0, 0.5], ["Si", "2g", 0, 0.5, 0.8563]], "relaxed_in": "r²SCAN", "before_relaxation": {"source": "a calculated one from the Alexandria database", "space_group": "P-4m2", "cell": {"a": 3.969, "c": 10.669}, "sites": [["Ca", "2g", 0, 0.5, 0.2548], ["Cu", "1a", 0, 0, 0], ["Cu", "2g", 0, 0.5, 0.6335], ["Al", "1b", 0.5, 0.5, 0], ["Si", "1c", 0.5, 0.5, 0.5], ["Si", "1d", 0, 0, 0.5], ["Si", "2g", 0, 0.5, 0.8564]]}}, "notes_on_the_results": {"notes": ["The relaxed crystal is itself among the listed phases, one from Alexandria.", "No lower state came from starting with parallel spins."]}, "run_times": {"relaxation_and_ground_state": ["The learned potential PET-MAD, first guess at the structure, which DFT may not use (10 atoms): 12 s on 4 vCPUs (AMD EPYC).", "r²SCAN single point, 5 runs (10 atoms): from 9 s (196 k-points, light settings) to 21 s (588 k-points) on 4 vCPUs (AMD EPYC), summing to 78 s.", "r²SCAN relaxation, 2 runs (10 atoms): 10 s (256 k-points, 6 steps) and 12 s (588 k-points, 4 steps) on 16 vCPUs (AMD EPYC).", "r²SCAN single point with band energies (10 atoms, 294 k-points, bands at 149 k-points): 9 s on 16 vCPUs (AMD EPYC).", "Together these used 14 vCPU-minutes."]}}